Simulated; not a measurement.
{"formula": "Mg14ZnMnO16", "space_group": "Pmmm", "property": "refractive index and optical absorption", "method": {"name": "r²SCAN+U by independent particles, moved to HSE06's gap, without excitons, local fields, phonons or spin–orbit coupling", "program": "dft", "known_error": "We have no test on magnets, and in our tests on 54 other crystals with direct gaps over 1.2 eV, it missed the refractive index measured below the gap by 3% on average."}, "notes": ["In a magnet one shift for all transitions is crude, and those within an ion's own shell, which colour many such crystals, are missing.", "The onsets share the error of HSE06's gap. In our tests on eight chalcogenides of divalent manganese, HSE06 missed the measured gap by 0.3 eV on average, and was about 1 eV too narrow in the one oxide.", "The remaining notes are on the crystal's structure and ground state.", "In our tests on oxides of divalent Mn or Ni, the gap in r²SCAN with a U was mostly too narrow, by up to 1.8 eV.", "r²SCAN+U can choose the wrong magnetic order, or give one to a crystal that really has none."], "structure": {"cell": {"a": 4.229, "b": 8.45, "c": 8.464}, "sites": [["Mg", "1a", 0, 0, 0], ["Mg", "1e", 0, 0.5, 0], ["Mg", "2o", 0.5, 0.2497, 0], ["Mg", "2p", 0.5, 0.2475, 0.5], ["Mg", "2s", 0.5, 0, 0.2498], ["Mg", "2t", 0.5, 0.5, 0.2479], ["Mg", "4u", 0, 0.2487, 0.2488], ["Zn", "1c", 0, 0, 0.5], ["Mn", "1g", 0, 0.5, 0.5], ["O", "1b", 0.5, 0, 0], ["O", "1d", 0.5, 0, 0.5], ["O", "1f", 0.5, 0.5, 0], ["O", "1h", 0.5, 0.5, 0.5], ["O", "2m", 0, 0.2494, 0], ["O", "2n", 0, 0.2448, 0.5], ["O", "2q", 0, 0, 0.245], ["O", "2r", 0, 0.5, 0.2426], ["O", "4v", 0.5, 0.25, 0.2508]], "relaxed_in": "r²SCAN+U (U = 1.7 eV on Mn)", "starting_structure": "a calculated one from the Materials Project"}, "values": {"refractive_index_at_long_wavelengths": 1.74, "electronic_permittivity": 3.03, "refractive_index_at_589_nm": 1.76, "refractive_index_at_589_nm_by_polarisation": {"along a": 1.76, "along b": 1.76, "along c": 1.75}, "birefringence_at_long_wavelengths": 0.01, "birefringence_at_589_nm": 0.012, "abbe_number": 55, "onset_of_direct_absorption_at_1_per_μm_eV": 5.13, "onset_above_band_gap_eV": 1.26, "onset_of_direct_absorption_at_10_per_μm_eV": 6.44, "direct_absorption_at_589_nm_per_μm": 0, "efficiency_of_an_ideal_solar_cell_0.5_μm_thick_by_direct_absorption_percent": 0.0}, "ground_state": {"method": "r²SCAN+U", "program": "dft", "energy_above_hull_meV_per_atom": 13, "magnetic_order": "antiferromagnetic"}, "notes_on_the_results": {"notes": ["Every transition is moved up by 0.85 eV, which makes the least direct gap 3.94 eV, as in HSE06. The band gap in HSE06 is 3.87 eV, and without phonons nothing is absorbed between the two. The calculated cell, of 64 atoms, is nearly 32 copies of a smaller one, whose bands it folds together, so the least direct gap here may be an indirect gap of that smaller cell.", "The transition across r²SCAN+U's least direct gap is forbidden or nearly so: its Kane energy 2|p|²/m is under 0.01 eV. The first transition at that point whose mean Kane energy is 1 eV or more lies 2.09 eV higher.", "Direct absorption that is under 1 per μm, but can still matter in a thick piece, begins at the least direct gap of 3.94 eV.", "Some polarisation reaches 1 per μm at 4.83 eV, and each has done so by 5.78 eV. But they don't all reach it at once until 6.02 eV. By axis, it is first reached at 5.77 eV along a, 4.83 eV along b and 5.39 eV along c."]}, "run_times": {"this_property": ["HSE06 single point with band energies (64 atoms, 8 k-points, bands at 4 k-points, spin-polarised): 50 s on 32 vCPUs (AMD EPYC).", "r²SCAN+U single point with independent-particle optics (64 atoms, 96 k-points, 48-point k-mesh for the optics, 423 bands, k·p interpolation between the k-points, spin-polarised): 3.5 min on 16 vCPUs (AMD EPYC).", "r²SCAN+U single point with independent-particle optics (64 atoms, 96 k-points, 1 k-point for the optics, 99 empty bands, spin-polarised): 86 s on 16 vCPUs (AMD EPYC).", "Together these used 1.8 vCPU-hours."]}}